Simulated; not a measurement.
{"material": "amorphous In₄₃Zn₃₉Sn₁₈ oxide", "nominal_atomic_percent": {"In": 17.95, "O": 58.25, "Sn": 7.52, "Zn": 16.28}, "how_its_cells_were_made": "The learned potential PET-MAD-S 1.6 cooled 6 melts of about 100 atoms (starting temperature 2800 to 3400 K) at 61 to 210 K/ps, with its pressure corrected to DFT's, to 45% of their starting temperature, and then to 300 K in a few ps. VASP, in r²SCAN+rVV10 without spin, then relaxed each glass's atoms and volume at 0 K. Springs kept the hot anions from pairing. So fast a quench leaves more disorder than a real glass has, and the composition may really crystallise or unmix.", "cell": "Number 4 of 6. One cell's values scatter about the glass's.", "atoms_in_the_cell": {"In": 18, "O": 57, "Sn": 7, "Zn": 16}, "structure": {"method": "A learned potential's quench, last relaxed in r²SCAN+rVV10 by our DFT code.", "cubic_cell_side_angstrom": 10.853, "positions_angstrom": {"In": [[6.52, 2.27, 1.57], [8.72, 3.78, 4.38], [6.62, 1.3, 8.96], [3.1, 6.38, 9.74], [3.51, 3.7, 1.24], [3.57, 3.11, 8.47], [4.58, 6.63, 6.97], [9.78, 6.52, 6.6], [3.71, 0.27, 0.09], [3.47, 7.83, 1.75], [0.96, 3.47, 3.27], [6.82, 3.8, 6.74], [9.07, 8.85, 1.37], [4.64, 4.28, 4.17], [10.81, 6.58, 10.22], [6.04, 8.98, 10.01], [5.9, 0.64, 4.79], [1.16, 0.97, 8.25]], "O": [[8.16, 2.54, 7.91], [10.52, 4.48, 0.17], [8.96, 4.59, 6.29], [2.32, 2.3, 7.01], [7.51, 9.86, 0.4], [0.72, 5.78, 5.78], [9.72, 0.13, 1.6], [2.75, 4.38, 3.07], [4.59, 1.96, 0.81], [10.39, 8.57, 3.06], [10.79, 1.28, 10.09], [4.62, 2.28, 4.67], [10.25, 8.74, 10.28], [6.96, 10.6, 6.39], [4.19, 5.94, 0.63], [10.25, 8.49, 7.13], [4.13, 10.62, 6.26], [3.72, 5.53, 5.44], [5.06, 10.72, 9.28], [5.18, 6.84, 2.89], [1.9, 7.43, 0.31], [4.71, 9.28, 0.86], [7.41, 4.78, 0.05], [2.02, 0.15, 4.55], [3.42, 5.15, 8.05], [2.07, 10.26, 0.94], [7.58, 2.21, 5.35], [5.44, 2.61, 7.86], [6.67, 7.19, 0.01], [7.51, 8.6, 3.08], [5.65, 7.85, 5.65], [10.29, 4.96, 3.12], [1.41, 2.46, 1.47], [6.27, 5.5, 7.89], [7.45, 8.13, 8.5], [8.41, 0.04, 8.61], [2.57, 1.71, 9.71], [4.82, 10.03, 3.65], [10.41, 2.31, 4.14], [7.67, 5.8, 2.65], [6.93, 0.73, 2.9], [9.25, 10.84, 4.81], [5.46, 4.03, 2.17], [9.6, 6.73, 1.07], [2.52, 7.98, 3.57], [8.4, 3.1, 2.37], [4.41, 7.9, 8.75], [2.78, 8.12, 6.29], [9.31, 5.85, 8.72], [8.32, 7.49, 5.42], [1.94, 9.87, 8.61], [1.25, 6.68, 8.6], [6.58, 4.93, 4.9], [10.58, 1.01, 6.82], [7.5, 1.89, 10.69], [2.53, 4.26, 10.36], [0.57, 3.66, 8.48]], "Sn": [[0.91, 3.04, 10.39], [6.76, 6.97, 4.17], [6.06, 5.83, 1.36], [8.99, 4.8, 1.41], [3.31, 9.44, 4.79], [8.62, 0.88, 6.65], [7.44, 6.19, 9.3]], "Zn": [[3.16, 1.44, 5.59], [9.05, 9.01, 4.39], [0.26, 0.57, 4.97], [9.63, 3.74, 7.99], [2.23, 6.6, 4.91], [9.23, 9.13, 8.66], [7.04, 8.71, 6.67], [0.67, 0.6, 1.31], [6.21, 9.8, 2.19], [10.6, 6.79, 2.97], [1.29, 9.21, 10.4], [8.9, 1.02, 3.11], [1.26, 8.36, 7.48], [8.94, 0.6, 10.63], [3.85, 9.71, 7.93], [1.53, 5.01, 7.37]]}}, "density": {"method": "The volume that VASP's r²SCAN+rVV10 gave after the learned potential's quench.", "known_error": "It was 4% from the measured density (root mean square) in 45 oxide glasses and dense films.", "g_per_cm3": 6.31}, "thermal_conductivity": {"method": "Calculated by the harmonic theory of Allen and Feldman, in r²SCAN+rVV10 without spin, by our plane-wave PAW DFT code. That relaxed the cell's atoms again at its volume, to 0.003 eV/Å, and found its force constants by perturbation theory, at 500 eV and Γ. They were interpolated to 4×4×4 wavevectors, with the long-ranged forces of the Born charges. A mode's diffusivity sums its couplings to the others by the heat flux, and we gave that sum's delta function a Gaussian's standard deviation of 1 meV, which is four spacings of the lower half of the modes. The modes have Bose–Einstein statistics, and the structure is frozen at every temperature. Anharmonicity, the long free paths of sound waves, any electrons' heat and a film's interfaces are left out.", "known_error": "It usually reads low, and it failed its check on films. For about 55 bulk oxide glasses at room temperature, it gave a median 0.8 of the measured value, and 0.65 to 1.1 for eight in ten. About a quarter of those were measured as diffusivities, which we multiplied by our own heat capacities. For 19 oxide and nitride films the median was 0.8 too, but that range was 0.5 to 1.6, and it predicted the changes between one laboratory's films no better than assuming none. In–Zn and In–Ga–Zn oxides read 0.45 to 0.75, and no oxide of Hf or Zr could be checked. Other temperatures are nearly unchecked, and the cold values can be much lower still, as Si₃N₄'s was at 100 K.", "cautions": ["Some of these results are doubtful; see the notes after them."], "at_300_k_w_per_m_k": 0.727, "along_x_y_and_z_at_300_k_w_per_m_k": [0.752, 0.695, 0.735], "by_temperature_w_per_m_k": {"100 K": 0.424, "150 K": 0.547, "200 K": 0.631, "250 K": 0.688, "300 K": 0.727, "400 K": 0.775, "500 K": 0.8, "600 K": 0.815}, "notes_on_the_results": {"cautions": ["In this cell, the Bragg reflections are near or over our limit for a glass, so there may be some crystalline order."]}}, "dielectric_response": {"method": "Perturbation theory in r²SCAN+rVV10 by our DFT code, on a shifted 2×2×2 mesh, with the ions' part from the harmonic modes at Γ. One soft mode can dominate that part in a cell.", "known_error": "These weren't themselves checked against measurements. In 356 oxide cells both constants were a median 2% above those of a method in VASP, whose static constant erred by about 25% against measured oxides. That one was 1.6 to 1.8 times too high for five of nine films with much La or Zr, and only 0.4 to 0.6 of the four highest measured constants, those of Nb₂O₅, SrTa₂O₆, LaLuO₃ and a bismuth borate.", "electronic_dielectric_constant": 4.36, "static_dielectric_constant": 13.6, "mean_born_charges_e": {"In": 3.24, "O": -2.09, "Sn": 3.89, "Zn": 2.11}}, "notes_on_the_results": {"remarks": ["1 of the 6 melts showed Bragg peaks at first, and ended amorphous only when cooled again, faster."]}, "run_times": ["r²SCAN+rVV10 relaxation, perturbation theory with a field and Allen–Feldman sums in our DFT code (98 atoms): 726 s on 16 vCPUs (AMD EPYC)."]}